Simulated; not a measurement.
{"formula": "MgCuSb", "space_group": "F-43m", "property": "optical response and colour of a metal", "method": {"name": "r²SCAN", "program": "dft", "known_error": "In our tests on 21 metals, its reflectance near 633 nm missed the measured one by 4 percentage points in the median, but by 19 to 28 in copper, TiN and AuAl₂, and in an earlier test by 38 in VN."}, "notes": ["The spectrum is that of independent particles, without local fields or spin–orbit coupling. The free electrons' damping isn't calculated, but taken as 0.1 eV. The transitions between bands are smeared by 0.1 eV, and their lifetimes, which would smooth peaks and dips, are left out.", "A reflectance is a flat surface's at normal incidence, and the colour is that of its mirror reflection in daylight. They and ε are means over polarisations. The film is free-standing and has that mean ε, and the sunlight is AM1.5G. The sphere is far smaller than the wavelength, and a value for a range is a mean over photon energy.", "r²SCAN puts the filled d bands of Cu too high, so any transitions from them begin too low, in a true metal by some tenths of an eV.", "The lowest plasmon is taken as the first energy at which ε₁ rises through zero with an ε₂ under 2, or under 5 if that zero is sharp. The strongest peak of energy loss can lie far higher. Over 8 eV ε₁ often grazes zero, so the plasmon can be many eV wide, and another zero could have counted. Its energy hasn't been tested against measurement."], "values": {"unscreened_plasma_energy_of_free_electrons_eV": 2.2, "lowest_plasmon_eV": 14.98, "interband_onset_eV": null, "reflectance_percent": {"450 nm": 52, "550 nm": 47, "633 nm": 44, "650 nm": 44}, "permittivity_at_633_nm": {"ε1": 22, "ε2": 8.6}, "interband_ε2": {"0.5 eV": 3.7, "0.75 eV": 0.84, "1 eV": 0.4, "1.25 eV": 1.7, "1.5 eV": 2.9, "2 eV": 8.9, "3 eV": 31, "5 eV": 7.4}, "colour_CIELAB": {"L*": 74, "a*": -1, "b*": -5, "C*": 5}, "sunlight_absorbed_by_an_opaque_piece_percent": 57, "daylight_through_a_10_nm_film_percent": 24, "absorption_of_a_small_sphere_in_water_um2_per_um3": {"400 to 700 nm": 4.2, "700 to 1350 nm": 0.84}, "mean_interband_ε2_from_800_to_2500_nm": 1.5}, "structure": {"cell": {"a": 6.186}, "sites": [["Mg", "4a", 0, 0, 0], ["Cu", "4c", 0.25, 0.25, 0.25], ["Sb", "4b", 0.5, 0.5, 0.5]], "relaxed_in": "r²SCAN", "starting_structure": "a measured one from the Crystallography Open Database"}, "ground_state": {"method": "r²SCAN", "program": "dft", "energy_above_hull_meV_per_atom": 0, "magnetic_order": "none"}, "notes_on_the_results": {"notes": ["The mean ε₁ first rises through zero at 0.60 eV, but with an ε₂ of 4.0 that is too damped to count as a plasmon. With such a loss a zero counts only if its width is under a fifth of its energy, and this one's is 0.14 eV, which depends on the assumed damping. The lowest zero that is sharp, or has little loss, is the plasmon at 14.98 eV.", "Up to 8 eV, the mean ε₂ of the transitions between bands has a local peak of 50 at 3.2 eV. It is already over 1 at 0.3 eV, the lowest energy that is looked at, so no onset is given. But it falls under 1 higher up. Counting only energies below 5 eV, it stays there longest from 0.72 eV, and that stretch ends at 1.20 eV. A clear window, in which it stays under 1 just above the plasmon, is looked for only where the plasmon lies under 5 eV.", "Between 0.5 and 5 eV, a small sphere of it in water absorbs with its most prominent peak at 0.56 eV, where its cross-section for each volume is 11 μm² per μm³ and ε is −2.3 + 5.1i. By 5 eV that cross-section has risen further, to 65. The sphere's plasmon needs ε₁ near −3.5 and a small ε₂."]}, "run_times": {"this_property": ["r²SCAN single point with independent-particle optics (3 atoms, 1,024 k-points, 18 empty bands): 42 s on 4 vCPUs (AMD EPYC)."]}}